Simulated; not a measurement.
{"title": "Ligand's removal by a hydrogen atom, on α-cristobalite SiO₂(101) with 4.9 single silanols per nm²: first W(NtBu)₂(NMe₂)₂ binds at O–H and loses NMe₂ as HNMe₂; and in this step an H atom takes the grafted group's NMe₂, as HNMe₂", "sort": "ligand's removal by a hydrogen atom", "process": "Steps of this sort occur in a plasma's half-cycle of atomic layer deposition. These molecules and this surface are one of many combinations that were calculated for comparison, and need not be a working process.", "equation": "O–W(NtBu)₂(NMe₂)* + H → O–W(NtBu)₂* + HNMe₂", "notation": "A star marks what is bound to the surface. The atoms before a grafted atom count the surface's hydrogens that its ligands have taken, and it may be bonded to more. NtBu is tert-butylimido and NMe₂ is dimethylamido.", "surface": "α-cristobalite SiO₂(101) with 4.9 single silanols per nm², carrying the product of O–H* + W(NtBu)₂(NMe₂)₂ → O–W(NtBu)₂(NMe₂)* + HNMe₂. Its W atom is bonded to one O of the face's own", "molecules": ["W(NtBu)₂(NMe₂)₂, bis(tert-butylimido)bis(dimethylamido)tungsten (BTBMW)", "H, hydrogen atom", "HNMe₂, dimethylamine"], "series": [{"series": "on α-cristobalite SiO₂(101) with 4.9 single silanols per nm²: first M(NtBu)₂(NMe₂)₂ binds at O–H and loses NMe₂ as HNMe₂; and in this step an H atom takes the grafted group's NMe₂, as HNMe₂", "what_changes": "the central atom M", "here": "W"}], "method": {"slab": "The slab was cut from the bulk crystal, with two sheets of tetrahedra. Its lowest layers are held at the bulk's places, and their cut bonds are capped with H. Its top was annealed with the learned potential PET-MAD-S 1.6, and r²SCAN+rVV10 then chose among several forms. The cell has r²SCAN+rVV10's own lattice constants. For this record DFT relaxed all but the 40 held atoms of the slab's 149 (WSi₃₂C₁₀H₃₉N₃O₆₄), in a periodic cell of 12.86 by 12.86 Å at 99° (1.63 nm²) that is 25 Å high. Any DFT that went into making the slab beforehand, as for its lattice constants, was done in our DFT code, another plane-wave PAW code.", "dft": "Plane-wave PAW DFT in VASP 6.6.1, with a cutoff of 500 eV, the Γ point alone, Gaussian smearing of 0.01 eV and a dipole correction. Each gas is one molecule in a box, at the same cutoff. The PAW datasets are VASP's C_GW_new, H_GW, N_GW_new, O_GW_new, Si and W_sv_GW, whose projectors are applied in real space on slabs. Structures were converged on r²SCAN+rVV10's own forces, to 0.03 eV/Å unless a doubt says otherwise, by our optimiser, in which a learned potential only chooses the next point. Each energy is then a single point from a fresh start, with its total moment held at a whole number. Where a closed shell on a slab had orbitals that polarise easily, or a narrow gap, a start with opposed moments was tried too, and a triplet if that won, if the gap was narrow or, in r²SCAN+rVV10, if one atom had filled and empty levels close together. A molecule with a small gap was tried at other total moments. Other methods began from r²SCAN+rVV10's moments, and on a slab kept an open shell's total. The lowest state is given, and that search can miss a lower one. The values in HSE06-D3(BJ), rev-vdW-DF2 and RPBE are such single points on r²SCAN+rVV10's structures, and not those methods' own minima or saddles. RPBE has no dispersion term, so can put a state that dispersion binds, as it does a large adsorbed molecule, far too high. Short launches in RPBE start each run, seed its spins, and print the charges of r²SCAN+rVV10's orbitals, which they then hold still. Their energies and forces, of which VASP can warn, aren't used.", "search": "Paths were searched with the potential PET-MAD (PET-MAD-S 1.6, learned from r²SCAN without spin), with D3(BJ) added. From 1 choice of reacting atoms it relaxed 191 poses with the bonds half made, tried to climb from 4 of them to saddles, and drove the bonds from 20 other starts, and found 20 paths, repeats included. One of the lowest paths was then tried in DFT. Each saddle has a negative curvature in DFT, and was followed down on both sides. A lower path, or another reaction altogether, may exist. Any barrier between the gas and the path's start wasn't searched for in DFT.", "zero_point_terms": "They are harmonic, from the vibrations of 14 atoms at and around the reacting bonds, with all the others held. Each is for r²SCAN+rVV10's own states, and needn't suit a method whose value is between others. DFT's are from central differences of 0.03 Å, which soften the turning of an X–H, so that a free H₂'s or HF's reads up to about 200i cm⁻¹. "}, "known_errors": ["This sort of step hasn't been checked against measurements. Where 17 of our saddles' energies from the gas were set against experiments, mostly for small molecules on silicon and metals, r²SCAN+rVV10 was off by 0.38 eV on average (70% of their mean size), and too low in 16. On the same structures the error was 0.30 eV (55%) in rev-vdW-DF2, 0.28 eV (51%) in RPBE. These checks, and any counts of repeated searches, are from calculations in our DFT code, another code. On our DFT code's structures for 81 cases, VASP's barriers and energies differed from that code's by a mean 0.016 eV in r²SCAN+rVV10 (1.4% of their mean size), by 0.009 eV or less in HSE06-D3(BJ) and RPBE (under 1%), and by 0.031 eV in rev-vdW-DF2 (3%). In the 38 quickest of 64 cases that were repeated whole, r²SCAN+rVV10's values differed by a median 0.013 eV (1%). But three of those searches ended with another path or site, and had values up to fourfold, or 1.5 eV, apart.", "In 97 random steps of this kind, searched with one potential, a second search with twice the tries found a path more than 0.1 eV lower, or one with no barrier, in 16, where barriers averaged 0.9 eV. Three slower ones hadn't ended, and neither search can find a mechanism that wasn't among its routes.", "In our DFT code, a finer k-mesh moved barriers and reaction energies by under 0.01 eV on average (under 1%), and by 0.17 eV at most.", "Energies are electronic ones, extrapolated to no smearing, with no zero-point, thermal or entropy terms and no spin–orbit coupling. They hold for this slab and coverage, and the slab's size wasn't varied for this case."], "doubts": ["Some of these results are doubtful; see the notes after them."], "reacting_bonds": {"site_and_mechanism": "at the ligand's N", "bonds_to_form": ["H150–N142"], "bonds_free_to_break_or_stay": ["W112–N142"]}, "outcome": "One saddle was found on the path. The path's largest rise is from the path's end to the products apart.", "values": [{"quantity": "barrier", "definition": "The energy of the saddle less that of the path's start.", "eV": {"r²SCAN+rVV10": 0.5, "HSE06-D3(BJ)": 0.41, "rev-vdW-DF2": 0.44, "RPBE": 0.36}, "agreement": "The slab's 3 methods with dispersion span 0.09 eV, or 18% of r²SCAN+rVV10's value.", "zero_point_term_to_add_eV": {"r²SCAN+rVV10": -0.02}}, {"quantity": "saddle's energy from the gas", "definition": "The energy of the saddle less that of the reactants apart. It's negative where the saddle lies below the gas's level.", "eV": {"r²SCAN+rVV10": -0.47, "HSE06-D3(BJ)": -0.32, "rev-vdW-DF2": -0.49, "RPBE": -0.07}, "agreement": "The slab's 3 methods with dispersion agree on the sign, and span 0.17 eV, or 36% of r²SCAN+rVV10's value. RPBE, without dispersion, has the same sign as r²SCAN+rVV10.", "zero_point_term_to_add_eV": {"r²SCAN+rVV10": 0.14}}, {"quantity": "reverse barrier", "definition": "The energy of the saddle less that of the path's end.", "eV": {"r²SCAN+rVV10": 1.27, "HSE06-D3(BJ)": 1.43, "rev-vdW-DF2": 1.17, "RPBE": 1.25}, "agreement": "The slab's 3 methods with dispersion span 0.26 eV, or 20% of r²SCAN+rVV10's value.", "zero_point_term_to_add_eV": {"r²SCAN+rVV10": -0.22}}, {"quantity": "largest rise", "definition": "Each method's own largest rise from one state to a later one, between the reactants and the products, among the states that it calculated. In r²SCAN+rVV10 it's from the path's end to the products apart.", "eV": {"r²SCAN+rVV10": 1.49, "HSE06-D3(BJ)": 1.47, "rev-vdW-DF2": 1.39, "RPBE": 0.49}, "agreement": "The slab's 3 methods with dispersion span 0.10 eV, or 7% of r²SCAN+rVV10's value.", "zero_point_term_to_add_eV": {"r²SCAN+rVV10": -0.09}}, {"quantity": "adsorption energy, with the surface already a radical", "definition": "The energy of the path's start less that of the reactants apart. In that state the surface already has unpaired spins, so the gas isn't merely adsorbed. Only places near the reacting sites were searched.", "eV": {"r²SCAN+rVV10": -0.97, "HSE06-D3(BJ)": -0.73, "rev-vdW-DF2": -0.93, "RPBE": -0.42}, "agreement": "The slab's 3 methods with dispersion agree on the sign, and span 0.24 eV, or 25% of r²SCAN+rVV10's value. RPBE, without dispersion, has the same sign as r²SCAN+rVV10.", "zero_point_term_to_add_eV": {"r²SCAN+rVV10": 0.16}}, {"quantity": "reaction energy", "definition": "The energy of the products apart less that of the reactants apart. It's negative where the step releases energy. The surface after was relaxed from this path's end, and may not be in its lowest form.", "eV": {"r²SCAN+rVV10": -0.25, "HSE06-D3(BJ)": -0.28, "rev-vdW-DF2": -0.27, "RPBE": -0.83}, "agreement": "The slab's 3 methods with dispersion agree on the sign, and span 0.03 eV, or 12% of r²SCAN+rVV10's value. RPBE, without dispersion, has the same sign as r²SCAN+rVV10.", "zero_point_term_to_add_eV": {"r²SCAN+rVV10": 0.26}}, {"quantity": "reaction energy before anything leaves", "definition": "The energy of the path's end less that of the reactants apart.", "eV": {"r²SCAN+rVV10": -1.75, "HSE06-D3(BJ)": -1.75, "rev-vdW-DF2": -1.67, "RPBE": -1.32}, "agreement": "The slab's 3 methods with dispersion agree on the sign, and span 0.08 eV, or 5% of r²SCAN+rVV10's value. RPBE, without dispersion, has the same sign as r²SCAN+rVV10.", "zero_point_term_to_add_eV": {"r²SCAN+rVV10": 0.36}}, {"quantity": "desorption energy of what leaves", "definition": "The energy of the products apart less that of the path's end. It includes the surface's relaxation afterwards, and no barrier to it was searched for.", "eV": {"r²SCAN+rVV10": 1.49, "HSE06-D3(BJ)": 1.47, "rev-vdW-DF2": 1.39, "RPBE": 0.49}, "agreement": "The slab's 3 methods with dispersion agree on the sign, and span 0.10 eV, or 7% of r²SCAN+rVV10's value. RPBE, without dispersion, has the same sign as r²SCAN+rVV10.", "zero_point_term_to_add_eV": {"r²SCAN+rVV10": -0.09}}], "rate_constants": {"about": "log₁₀ of rates in s⁻¹ over one saddle at one site, by harmonic transition-state theory. Each takes its method's energies, and r²SCAN+rVV10's quantum vibrations of the atoms that the zero-point terms cover, with those under 50 cm⁻¹ raised to that. The spread is that of the methods with dispersion. It isn't the whole error, since tunnelling, other paths, anharmonic motion and the other atoms' entropy are left out. None is given where a barrier is too low for the theory, or from a molecule that the method binds by under 3kT. They haven't been checked against measurements, and aren't rates of growth or etching.", "tables": [{"of": "From the path's start over the saddle. The molecule can desorb instead, so this doesn't rank gases by how readily they react. The products lie above this saddle, so the whole step can be far slower.", "rates": [{"celsius": 100, "log10_per_second": {"r²SCAN+rVV10": 6.4, "HSE06-D3(BJ)": 7.6, "rev-vdW-DF2": 7.3, "RPBE": 8.3}, "spread_in_decades": 1.2}, {"celsius": 200, "log10_per_second": {"r²SCAN+rVV10": 7.8, "HSE06-D3(BJ)": 8.7, "rev-vdW-DF2": 8.5, "RPBE": 9.3}, "spread_in_decades": 0.9}, {"celsius": 300, "log10_per_second": {"r²SCAN+rVV10": 8.8, "HSE06-D3(BJ)": 9.5, "rev-vdW-DF2": 9.3, "RPBE": 10.0}, "spread_in_decades": 0.7}, {"celsius": 400, "log10_per_second": {"r²SCAN+rVV10": 9.4, "HSE06-D3(BJ)": 10.1, "rev-vdW-DF2": 9.9, "RPBE": 10.5}, "spread_in_decades": 0.7}]}, {"of": "Backwards from the path's end over the saddle. The molecule can desorb instead, so this doesn't rank gases by how readily they react.", "rates": [{"celsius": 100, "log10_per_second": {"r²SCAN+rVV10": -1.2, "HSE06-D3(BJ)": -3.3, "rev-vdW-DF2": 0.1, "RPBE": -0.9}, "spread_in_decades": 3.4}, {"celsius": 200, "log10_per_second": {"r²SCAN+rVV10": 1.9, "HSE06-D3(BJ)": 0.3, "rev-vdW-DF2": 2.9, "RPBE": 2.1}, "spread_in_decades": 2.6}, {"celsius": 300, "log10_per_second": {"r²SCAN+rVV10": 3.9, "HSE06-D3(BJ)": 2.6, "rev-vdW-DF2": 4.8, "RPBE": 4.1}, "spread_in_decades": 2.2}, {"celsius": 400, "log10_per_second": {"r²SCAN+rVV10": 5.4, "HSE06-D3(BJ)": 4.2, "rev-vdW-DF2": 6.1, "RPBE": 5.5}, "spread_in_decades": 1.9}]}]}, "notes": ["A separate search over sites and conformers found no product of this equation alone that lies more than 0.05 eV below this path's.", "HSE06-D3(BJ)'s exact exchange is on VASP's coarser grid (PRECFOCK = Fast). "], "states": {"about": "All of these are r²SCAN+rVV10's, unless a key names another method. An atom's number is its place in the cell, and a bonded neighbour is any atom within about 1.3 times the sum of the covalent radii, which at a saddle can be a mere contact. Energies count from the surface before the step, with any arriving gas far away. An imaginary wavenumber is from DFT's curvature along a direction that the optimiser's model gave, so its size is roughly a lower limit. An atom's moment is that within its Voronoi cell. A slab's gap and edges are those of the whole thin slab at its k-points, surface states and underside included, so they aren't the material's own. Where a molecule has no bound empty level, its LUMO is a state of its box. The dipole is the whole cell's, and is positive where its positive end is on top. Bader's charges are from VASP's smooth valence density, in basins that critic2 found, and in tests lay up to 0.23 e from those of our DFT code (about 6% of Si's, and 10% of H's). ", "in_order": [{"state": "the surface before the step", "is": "a minimum", "lengths_Å": {"W112–N142": 1.94}, "bonded_neighbours_Å": {"W112": "N117 1.75, N131 1.79, N142 1.94, O98 1.91", "N142": "C143 1.45, C141 1.46, W112 1.94"}, "bader_charges_e": {"W112": 2.51, "N142": -1.24}, "gap_eV": {"r²SCAN+rVV10": 4.2, "HSE06-D3(BJ)": 5.09}, "band_edges_from_the_vacuum_eV": {"r²SCAN+rVV10": {"highest_filled": -5.59, "lowest_empty": -1.38}, "HSE06-D3(BJ)": {"highest_filled": -6.15, "lowest_empty": -1.06}}, "dipole_e_Å": 0.43}, {"state": "the arriving gas", "is": "an atom of H", "bonded_neighbours_Å": {"H150": "none"}, "bader_charges_e": {"H150": 0.0}, "moments_muB": {"molecule": 1.0, "H150": 1.0}}, {"state": "the path's start", "is": "a minimum", "energy_eV": -0.97, "lengths_Å": {"H150–N142": 2.16, "W112–N142": 2.16}, "bonded_neighbours_Å": {"W112": "H150 1.74, N117 1.76, N131 1.78, N142 2.16, O98 1.96", "N142": "C141 1.44, C143 1.44, W112 2.16", "H150": "W112 1.74"}, "bader_charges_e": {"W112": 2.37, "N142": -1.0, "H150": -0.29}, "moments_muB": {"cell": 1.0, "N142": 0.68}, "gap_eV": {"r²SCAN+rVV10": 1.71, "HSE06-D3(BJ)": 2.56}, "dipole_e_Å": 0.53, "other_bonds_since_the_reactants": "W112–H150 formed"}, {"state": "the saddle", "is": "a saddle", "energy_eV": -0.47, "lengths_Å": {"H150–N142": 1.39, "W112–N142": 2.17}, "angles_deg": {"W112–N142–H150": 56}, "imaginary_wavenumber_per_cm": 1364, "bonded_neighbours_Å": {"W112": "N117 1.76, N131 1.79, N142 2.17, H150 1.81, O98 1.95", "N142": "C141 1.46, C143 1.46, W112 2.17", "H150": "W112 1.81"}, "bader_charges_e": {"W112": 2.3, "N142": -1.07, "H150": -0.02}, "moments_muB": {"cell": 1.0, "N142": 0.4, "W112": 0.28, "H150": 0.19}, "gap_eV": {"r²SCAN+rVV10": 1.55, "HSE06-D3(BJ)": 2.36}, "dipole_e_Å": 0.55}, {"state": "the path's end", "is": "a minimum", "energy_eV": -1.75, "lengths_Å": {"H150–N142": 1.02, "W112–N142": 2.26}, "bonded_neighbours_Å": {"W112": "N117 1.75, N131 1.79, N142 2.26, O98 1.97", "N142": "H150 1.02, C143 1.48, C141 1.48, W112 2.26", "H150": "N142 1.02"}, "bader_charges_e": {"W112": 2.14, "N142": -1.21, "H150": 0.46}, "moments_muB": {"cell": 1.0, "W112": 0.72}, "gap_eV": {"r²SCAN+rVV10": 1.94, "HSE06-D3(BJ)": 2.76}, "dipole_e_Å": 0.61}, {"state": "the surface after the step", "is": "a minimum", "bonded_neighbours_Å": {"W112": "N117 1.74, N131 1.78, O98 1.92"}, "bader_charges_e": {"W112": 2.12}, "moments_muB": {"cell": 1.0, "W112": 0.96}, "gap_eV": {"r²SCAN+rVV10": 2.55, "HSE06-D3(BJ)": 3.3}, "band_edges_from_the_vacuum_eV": {"r²SCAN+rVV10": {"highest_filled": -5.45, "lowest_empty": -2.9}, "HSE06-D3(BJ)": {"highest_filled": -5.94, "lowest_empty": -2.64}}, "dipole_e_Å": 0.2}, {"state": "the leaving gas", "is": "a molecule of C₂H₇N", "lengths_Å": {"H150–N142": 1.01}, "bonded_neighbours_Å": {"N142": "H150 1.01, C143 1.45, C141 1.45", "H150": "N142 1.01"}, "bader_charges_e": {"N142": -1.14, "H150": 0.39}, "homo_lumo_gap_eV": {"r²SCAN+rVV10": 5.13, "HSE06-D3(BJ)": 5.61}}]}, "structures": {"about": "Positions in Å of the reacting groups and the atoms that hold them, with the vacuum along +z. The slab is periodic in its plane, so two bonded atoms may be printed a cell apart. The minima and saddles are r²SCAN+rVV10's.", "the path's start": "O98 1.21 11.28 13.86; W112 1.64 11.72 15.72; N117 2.75 10.45 16.23; N131 2.37 13.33 15.98; C141 -1.44 11.17 15.56; N142 -0.46 12.18 15.88; C143 -0.99 13.25 16.69; H144 -1.00 10.38 14.96; H145 -2.26 11.63 14.99; H146 -1.88 10.75 16.47; H147 -1.33 12.85 17.66; H148 -1.86 13.69 16.19; H149 -0.23 14.01 16.86; H150 1.00 11.50 17.32", "the saddle": "O98 1.19 11.30 13.83; W112 1.67 11.71 15.67; N117 2.73 10.43 16.25; N131 2.37 13.33 15.97; C141 -1.39 10.97 15.74; N142 -0.44 12.04 16.05; C143 -1.06 13.19 16.70; H144 -0.88 10.11 15.31; H145 -2.10 11.34 15.00; H146 -1.95 10.66 16.63; H147 -1.55 12.90 17.63; H148 -1.81 13.61 16.03; H149 -0.30 13.94 16.90; H150 0.46 11.59 17.01", "the path's end": "O98 1.15 11.23 13.85; W112 1.80 11.50 15.69; N117 2.73 10.34 16.61; N131 2.28 13.21 15.97; C141 -0.69 9.54 15.63; N142 -0.33 10.89 16.13; C143 -1.31 11.91 15.67; H144 0.04 8.81 15.99; H145 -0.67 9.55 14.54; H146 -1.70 9.26 15.95; H147 -2.33 11.61 15.91; H148 -1.21 12.02 14.59; H149 -1.08 12.86 16.15; H150 -0.36 10.85 17.14"}, "notes_on_the_results": {"doubts": ["In the path's start the surface's own atoms have moments of 1.0 μB in all, where they had almost none. So an electron has already passed, or a bond has opened, and any value that counts from that state isn't from the unreacted gas."]}, "run_times": ["search for the lowest product with the learned potential PET-MAD and D3(BJ), 2 runs (150 to 159 atoms): 587 to 1,139 s each on 16 vCPUs (AMD EPYC).", "first guesses at the step's saddles with the learned potential PET-MAD and D3(BJ) (159 atoms): 1,074 s on 16 vCPUs (AMD EPYC).", "relaxations with a learned potential, and not DFT (149 atoms): 53 s on one shared H100.", "checks of the proposed structures with the learned potential PET-MAD and D3(BJ) (159 atoms): 117 s on 8 vCPUs (AMD EPYC).", "r²SCAN+rVV10 relaxation in VASP, with the learned potential PET-MAD choosing the steps (112 atoms): 765 s on 16 vCPUs (AMD EPYC).", "r²SCAN+rVV10 single point in VASP, after a rough start in RPBE, 14 runs (112 to 150 atoms): 283 to 1,825 s each on 32 vCPUs (AMD EPYC, Intel Xeon).", "r²SCAN+rVV10 relaxation of a molecule in VASP, with the learned potential PET-MAD choosing the steps, 6 runs (1 to 47 atoms): 101 to 4,562 s each on 8 vCPUs (AMD EPYC, Intel Xeon).", "r²SCAN+rVV10 single point of a molecule in VASP, after a rough start in RPBE, 4 runs (1 to 47 atoms): 142 to 547 s each on 8 vCPUs (AMD EPYC, Intel Xeon).", "r²SCAN+rVV10 relaxation in VASP, with the learned potential PET-MAD choosing the steps, 10 runs (140 to 150 atoms): 616 to 3,128 s each on 32 vCPUs (AMD EPYC, Intel Xeon).", "search for the step's paths with the learned potential PET-MAD and D3(BJ) (150 atoms): 2,955 s on 16 vCPUs (Intel Xeon).", "r²SCAN+rVV10 search for saddles and their ends in VASP, with the learned potential PET-MAD choosing the steps (150 atoms): 11,153 s on 32 vCPUs (AMD EPYC).", "rev-vdW-DF2 single point of a molecule in VASP, after a rough start in RPBE, 2 runs (1 to 10 atoms): 63 s each on 8 vCPUs (AMD EPYC, Intel Xeon).", "RPBE single point of a molecule in VASP, after a rough start in RPBE, 2 runs (1 to 10 atoms): 33 to 35 s each on 8 vCPUs (AMD EPYC, Intel Xeon).", "HSE06-D3(BJ) single point of a molecule in VASP, after a rough start in RPBE, 2 runs (1 to 10 atoms): 32 to 40 s each on 8 vCPUs (AMD EPYC, Intel Xeon).", "rev-vdW-DF2 single point in VASP, after a rough start in RPBE, 5 runs (140 to 150 atoms): 430 to 784 s each on 16 vCPUs (AMD EPYC, Intel Xeon).", "RPBE single point in VASP, after a rough start in RPBE, 5 runs (140 to 150 atoms): 294 to 601 s each on 16 vCPUs (AMD EPYC, Intel Xeon).", "HSE06-D3(BJ) single point in VASP, after a rough start in RPBE, 5 runs (140 to 150 atoms): 919 to 2,683 s each on 32 vCPUs (AMD EPYC, Intel Xeon).", "r²SCAN+rVV10 force constants by finite differences in VASP, 5 runs (140 to 150 atoms): 5,434 to 17,919 s each on 32 vCPUs (AMD EPYC, Intel Xeon).", "r²SCAN+rVV10 force constants by finite differences in VASP, 2 runs (1 to 10 atoms): 332 to 2,690 s each on 8 vCPUs (AMD EPYC)."]}